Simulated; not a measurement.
{"formula": "Cd4TeSe3", "space_group": "Pmm2", "property": "a calculation that gave no result", "of": {"calculation": "a switching path"}, "method": {"name": "a switching path, for the crystal as relaxed in r²SCAN+rVV10", "program": "The DFT code for the ground state"}, "notes": ["The remaining notes are on the crystal's structure and ground state.", "Without spin–orbit coupling, a narrow gap in r²SCAN+rVV10 of a compound of Sb, Te, Hg or Tl can be too wide as well as too narrow.", "With spin–orbit coupling a gap in r²SCAN+rVV10 is usually too narrow, so it needn't be nearer the real one than the gap without."], "structure": {"cell": {"a": 4.391, "b": 8.786, "c": 6.187}, "sites": [["Cd", "1a", 0, 0, 0], ["Cd", "1b", 0, 0.5, 0.038], ["Cd", "2h", 0.5, 0.2616, 0.5377], ["Te", "1c", 0.5, 0, 0.2792], ["Se", "1d", 0.5, 0.5, 0.278], ["Se", "2g", 0, 0.2585, 0.7789]], "relaxed_in": "r²SCAN+rVV10", "starting_structure": "a calculated one from the Materials Project"}, "ground_state": {"method": "r²SCAN+rVV10", "program": "dft", "energy_above_hull_meV_per_atom": 8, "magnetic_order": "none"}, "notes_on_the_results": {"notes": ["The polarisation would be the change from a reference, a non-polar structure halfway to the reversed crystal, and each one that DFT was given couldn't be relaxed, or changed too far as it relaxed. The search found only far references, which take a large shear, or a shift of over 1.2 Å for some atom or 0.56 Å as a root mean square. A real crystal may well not switch by so long a route. Of three far references that were found, DFT was given only the nearest two."]}, "run_times": {"this_calculation": ["The learned potential PET-OMat, screening of polarisation-switching paths (8 atoms, 3 paths): 18 s on 4 vCPUs (AMD EPYC).", "r²SCAN+rVV10 relaxation, 4 runs (8 atoms): from 10 s (196 k-points, 4 steps) to 15 s (80 k-points, 12 steps) on 16 vCPUs (AMD EPYC), summing to 47 s.", "r²SCAN+rVV10 single point (8 atoms, 432 k-points): 13 s on 4 vCPUs (AMD EPYC).", "r²SCAN+rVV10 single point (8 atoms, 490 k-points): 10 s on 16 vCPUs (AMD EPYC).", "Together these used 17 vCPU-minutes."]}}